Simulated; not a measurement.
{"formula": "YAuS2", "space_group": "P6_3/mmc", "property": "infrared spectrum", "method": {"name": "r²SCAN+rVV10, from the harmonic vibrations at Γ and the Born charges, with the response to a field in r²SCAN", "program": "dft", "known_error": "In our tests of r²SCAN on 200 measured infrared and Raman lines of 41 crystals, half of the frequencies were within 1.6% and nine in ten within 7%, soft ones worst, but no intensity was compared with a measurement."}, "notes": ["By symmetry, the optical modes are A1g + E1g + 2E2g, seen in Raman spectra alone; 2A2u + 2E1u, seen in infrared spectra alone; and 2B1g + 2B2u + 2E2u, seen in neither.", "Only a few kinds of bond are examined in naming a mode's motion, so it may also stretch others.", "The lines are at their harmonic, transverse frequencies, and a negative one is imaginary. Stability away from Γ wasn't calculated. Intensities are areas, averaged over directions and for a mole of the formula as it's written. A relative one has the largest as 100, and is null where symmetry forbids the line. Brackets give the direction of the field that is absorbed. Only the main shares of the kinetic energy are given.", "The values leave out spin–orbit coupling.", "The remaining notes are on the crystal's structure and ground state.", "The gap in r²SCAN+rVV10 is typically 20 to 30% too narrow, by our tests.", "With spin–orbit coupling a gap in r²SCAN+rVV10 is usually too narrow, so it needn't be nearer the real one than the gap without."], "caution": "Some of these results are doubtful; see the notes after them.", "values": {"infrared_active_lines": 4, "strongest_line_cm-1": 222, "its_intensity_km_per_mol": 877, "total_intensity_km_per_mol": 1242, "highest_polar_longitudinal_frequency_cm-1": 400, "lines": [{"frequency_cm-1": -12, "symmetry": "E2u", "relative_intensity": null, "raman_active": false, "kinetic_energy": "Y 58%, S 42%"}, {"frequency_cm-1": 47, "symmetry": "E2g", "relative_intensity": null, "raman_active": true, "kinetic_energy": "Au 100%", "motion": "shifts AuS₂ groups"}, {"frequency_cm-1": 64, "symmetry": "E1u (⊥ c)", "relative_intensity": 1, "raman_active": false, "kinetic_energy": "Au 43%, Y 39%, S 17%"}, {"frequency_cm-1": 103, "symmetry": "B1g", "relative_intensity": null, "raman_active": false, "kinetic_energy": "Au 89%", "motion": "shifts AuS₂ groups"}, {"frequency_cm-1": 155, "symmetry": "B2u", "relative_intensity": null, "raman_active": false, "kinetic_energy": "Y 92%"}, {"frequency_cm-1": 170, "symmetry": "A2u (∥ c)", "relative_intensity": 7, "raman_active": false, "kinetic_energy": "Y 69%, Au 31%"}, {"frequency_cm-1": 201, "symmetry": "E1g", "relative_intensity": null, "raman_active": true, "kinetic_energy": "S 100%", "motion": "turns AuS₂ groups"}, {"frequency_cm-1": 212, "symmetry": "E2u", "relative_intensity": null, "raman_active": false, "kinetic_energy": "S 58%, Y 42%", "motion": "turns AuS₂ groups"}, {"frequency_cm-1": 214, "symmetry": "E2g", "relative_intensity": null, "raman_active": true, "kinetic_energy": "S 100%", "motion": "bends AuS₂ groups"}, {"frequency_cm-1": 222, "symmetry": "E1u (⊥ c)", "relative_intensity": 100, "raman_active": false, "kinetic_energy": "S 65%, Y 35%", "motion": "stretches Y–S"}, {"frequency_cm-1": 374, "symmetry": "A2u (∥ c)", "relative_intensity": 33, "raman_active": false, "kinetic_energy": "S 82%", "motion": "stretches Au–S antisymmetrically"}, {"frequency_cm-1": 402, "symmetry": "B1g", "relative_intensity": null, "raman_active": false, "kinetic_energy": "S 89%", "motion": "stretches Au–S antisymmetrically"}, {"frequency_cm-1": 405, "symmetry": "B2u", "relative_intensity": null, "raman_active": false, "kinetic_energy": "S 92%", "motion": "stretches Au–S symmetrically"}, {"frequency_cm-1": 409, "symmetry": "A1g", "relative_intensity": null, "raman_active": true, "kinetic_energy": "S 100%", "motion": "stretches Au–S symmetrically"}]}, "structure": {"cell": {"a": 4.061, "c": 14.715}, "sites": [["Y", "2a", 0, 0, 0], ["Au", "2c", "1/3", "2/3", 0.25], ["S", "4f", "1/3", "2/3", 0.0951]], "relaxed_in": "r²SCAN+rVV10", "starting_structure": "a calculated one, made by putting other elements into a structure from the Materials Project or the Crystallography Open Database and relaxing it with the learned potential PET-OMat"}, "ground_state": {"method": "r²SCAN+rVV10", "program": "dft", "energy_above_hull_meV_per_atom": 79, "magnetic_order": "none"}, "notes_on_the_results": {"notes": ["The Born charges, as means over directions and each element's atoms, are 3.86 for Y, 0.17 for Au and −2.02 for S. A line's dipole needn't follow from the mean Born charges, since their principal values run from −0.12 to 0.73 for Au.", "The lowest vibration at Γ, at 12i cm⁻¹, is too near zero to tell whether the crystal would distort.", "The remaining notes are on the crystal's structure and ground state.", "Another structure of this formula, one built by analogy with a form of YCuS₂, in space group Pnma, lies 38 meV per atom below the crystal."]}, "run_times": {"this_property": ["r²SCAN+rVV10 finite-difference Γ-point phonons with their ground state (8 atoms, 98 k-points): 17 s on 16 vCPUs (AMD EPYC).", "r²SCAN DFPT permittivity and Born charges with their ground state (8 atoms, 98 k-points, further k-points of its own for the field's response): 45 s on 4 vCPUs (AMD EPYC).", "Together these used 7.5 vCPU-minutes."]}}